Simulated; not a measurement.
{"formula": "BaSr3Si2", "space_group": "Pmc2_1", "property": "relaxed structure and formation energy", "method": {"name": "r²SCAN", "program": "dft", "known_error": "On alloys and other crystals with few anions or none in our tests, it missed measured formation enthalpies by 0.05 eV per atom and volumes by 1.5% on average. Its competing phases and elements may have used one too. Put on one zero, their energies agreed within 0.13 meV per atom in nine of ten, but about one magnetic run in fifty ended in another state."}, "notes": ["A learned potential took the relaxation's first steps, and DFT finished it. No distortion of lower symmetry was looked for, except any that an order of spins or orbitals brings, so the crystal may be unstable against one.", "The hull is built from a list of measured and predicted phases of these elements, in the same method. Most of those were relaxed by a learned potential and then loosely by DFT, which in a few left the potential's cell as it was.", "A label such as Sr1 counts that element's sites, in the structure's order.", "Our list of phases has no other structure of this formula, so none was compared."], "caution": "Some of these results are doubtful; see the notes after them.", "structure": {"cell": {"a": 5.198, "b": 9.618, "c": 8.353}, "sites": [["Ba", "2a", 0, 0.0756, 0], ["Sr", "2a", 0, 0.3314, 0.3726], ["Sr", "2b", 0.5, 0.174, 0.6678], ["Sr", "2b", 0.5, 0.4254, 0.0439], ["Si", "2a", 0, 0.3547, 0.7589], ["Si", "2b", 0.5, 0.1516, 0.2786]], "relaxed_in": "r²SCAN", "before_relaxation": {"source": "a calculated one from the Alexandria database", "space_group": "Pmc2_1", "cell": {"a": 5.186, "b": 9.661, "c": 8.37}, "sites": [["Ba", "2a", 0, 0.0773, 0], ["Sr", "2a", 0, 0.3306, 0.3744], ["Sr", "2b", 0.5, 0.1755, 0.6683], ["Sr", "2b", 0.5, 0.4248, 0.0461], ["Si", "2a", 0, 0.357, 0.7606], ["Si", "2b", 0.5, 0.1497, 0.2794]]}}, "values": {"formation_energy_eV_per_atom": -0.465, "energy_above_hull_meV_per_atom": 4, "cohesive_energy_eV_per_atom": 3.26, "band_gap_eV": 0.34, "gap_is_direct": true, "least_direct_gap_eV": 0.34, "density_g_per_cm3": 3.63, "volume_Å3_per_atom": 34.8, "magnetic_order": "none", "dimensions_of_bonding": 3, "is_polar": true, "nearest_neighbours_Å": {"Sr–Si": 3.16, "Ba–Si": 3.36}, "neighbours": {"Ba": "5 Si (1 at 3.36, 2 at 3.56 and 2 at 3.87 Å) and 6 Sr at 3.81 to 4.06 Å", "Sr1": "4 Si (1 at 3.16, 2 at 3.22 and 1 at 3.23 Å), 6 Sr (2 at 3.78 and 4 at 3.89 Å) and 2 Ba at 3.97 and 4.06 Å", "Sr2": "4 Si (2 at 3.22, 1 at 3.26 and 1 at 3.27 Å), 4 Ba (2 at 3.81 and 2 at 3.92 Å) and 4 Sr (2 at 3.89, 1 at 3.96 and 1 at 3.99 Å)", "Sr3": "5 Si (1 at 3.28, 2 at 3.59 and 2 at 3.80 Å) and 6 Sr at 3.78 to 3.99 Å", "Si1": "8 Sr at 3.16 to 3.80 Å and 1 Ba at 3.36 Å", "Si2": "5 Sr at 3.22 to 3.28 Å and 4 Ba (2 at 3.56 and 2 at 3.87 Å)"}, "lowest_mixture_of_other_formulas": [{"formula": "Sr2Si", "space_group": "Pnma", "share_of_atoms": 0.5, "formation_energy_eV_per_atom": -0.463, "structure_is_from": "the Materials Project"}, {"formula": "BaSrSi", "space_group": "Pnma", "share_of_atoms": 0.5, "formation_energy_eV_per_atom": -0.475, "structure_is_by_analogy": true}], "energy_above_that_mixture_meV_per_atom": 4}, "notes_on_the_results": {"notes": ["With a gap as narrow as this crystal's, r²SCAN can put the wrong valley lowest, as it does in Ge.", "The formation energy is relative to bcc Ba, fcc Sr (ferromagnetic in r²SCAN, unlike the real metal; the moments lower it by about 8 meV per atom) and diamond Si.", "The relaxed crystal is itself among the listed phases, one from Alexandria.", "No moments survive from a start with parallel spins.", "The band gap is direct, at Γ.", "In r²SCAN, a gap as narrow as this crystal's is often half the real one, or less."]}, "run_times": {"relaxation_and_ground_state": ["The learned potential PET-MAD, first guess at the structure, which DFT may not use (12 atoms): 14 s on 4 vCPUs (AMD EPYC).", "r²SCAN single point, 4 runs (12 atoms): from 13 s (45 k-points, light settings) to 26 s (24 k-points, spin-polarised) on 4 vCPUs (AMD EPYC), summing to 78 s.", "r²SCAN relaxation (12 atoms, 54 k-points, 4 steps): 12 s on 16 vCPUs (AMD EPYC).", "r²SCAN single point with band energies (12 atoms, 60 k-points, bands at 87 k-points): 19 s on 16 vCPUs (AMD EPYC).", "r²SCAN single point with band energies (12 atoms, 60 k-points, bands at 4 k-points): 15 s on 4 vCPUs (AMD EPYC).", "Together these used 15 vCPU-minutes."]}}